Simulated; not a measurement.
{"formula": "KH3Se2O6", "space_group": "Pbcn", "property": "relaxed structure and ground state", "method": {"name": "BLYP", "program": "dft", "in_general": "The crystal is relaxed with density functional theory in a plane-wave PAW code, using BLYP, a GGA functional, with spin. DFT starts from a learned potential's guess (PET-MAD or PET-OMat) where that lies near the starting structure, and from the starting structure too where the guess goes far. A few collinear magnetic orders are tried wherever a moment survives, and the relaxation keeps the starting symmetry unless such an order lowers it. All this is at 0 K, for perfectly ordered crystals, without zero-point energy, spin–orbit coupling, a Hubbard U or long-range dispersion forces.", "caveats": ["In the real crystal, the H of each of the shortest hydrogen bonds lies in one of two places at random. Here it lies midway between them."]}, "structure": {"cell": {"a": 16.849, "b": 6.712, "c": 6.738}, "sites": [["K", "4c", 0, 0.1941, 0.25], ["H", "4c", 0, 0.6222, 0.25], ["H", "8d", 0.1632, 0.0648, 0.5409], ["Se", "8d", 0.1445, 0.2936, 0.8006], ["O", "8d", 0.0642, 0.3919, 0.6663], ["O", "8d", 0.1021, 0.1039, 0.9281], ["O", "8d", 0.1978, 0.1709, 0.602]], "relaxed_in": "BLYP", "starting_structure": "a calculated one from the Materials Project", "before_relaxation": {"space_group": "Pbcn", "cell": {"a": 16.252, "b": 6.403, "c": 6.478}, "sites": [["K", "4c", 0, 0.1886, 0.25], ["H", "4c", 0, 0.6233, 0.25], ["H", "8d", 0.172, 0.0585, 0.531], ["Se", "8d", 0.1502, 0.308, 0.7908], ["O", "8d", 0.0634, 0.3866, 0.6491], ["O", "8d", 0.1112, 0.1091, 0.9328], ["O", "8d", 0.2069, 0.1785, 0.5914]]}}, "values": {"volume_Å3_per_atom": 15.88, "density_g_per_cm3": 2.58, "formation_energy_eV_per_atom": -1.006, "band_gap_eV": 4.62, "least_direct_gap_eV": 4.62, "magnetic_order": "none"}, "notes_on_the_results": {"notes": ["Relaxed KH₃Se₂O₆: space group Pbcn, 48 atoms in the primitive cell, 15.88 Å³ per atom, 2.58 g/cm³", "Neighbours: K has 8 O at 2.83 to 3.29 Å. H1 has 2 O at 1.22 Å (171° apart). H2 has 1 O at 1.01 Å, and faces 1 O at 1.71 Å (O–H···O 176°). Se has 3 O (1 at 1.69, 1 at 1.76 and 1 at 1.81 Å) [SeO₃ trigonal pyramid]. O1 has 1 H at 1.22 Å, 1 Se at 1.76 Å and 2 K at 3.03 and 3.29 Å. O2 has 1 Se at 1.69 Å and 2 K at 2.83 and 2.90 Å. O3 has 1 H at 1.01 Å and 1 Se at 1.81 Å.", "The strongest bonds, judged by their lengths, form layers, and the shortest contact between those is Se–O at 3.35 Å.", "Formation energy: −1.006 eV per atom, from bcc K (space group Im-3m), H₂ molecules, trigonal Se (space group P3_121) and O₂ molecules.", "Magnetism: no moments survive from a start with parallel spins.", "Band gap (BLYP): 4.62 eV, direct, at Γ."]}, "run_times": {"this_calculation": ["The learned potential PET-MAD, first guess at the structure, which DFT may not use (48 atoms): 16 s on 4 vCPUs (AMD EPYC).", "BLYP single point (48 atoms, 18 k-points, spin-polarised): 3.0 min on 4 vCPUs (Intel Xeon).", "BLYP relaxation, 3 runs (48 atoms): from 10 s (18 k-points, 2 steps) to 27 s (18 k-points, 13 steps) on 16 vCPUs, summing to 50 s.", "BLYP single point with band energies (48 atoms, 18 k-points, bands at 36 k-points): 38 s on 16 vCPUs (Intel Xeon).", "BLYP single point with band energies (48 atoms, 18 k-points, bands at 4 k-points): 38 s on 4 vCPUs (Intel Xeon).", "Together these used 39 vCPU-minutes."]}}